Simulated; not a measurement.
{"formula": "YRhGa5", "space_group": "P4/mmm", "property": "plasma frequency and Fermi velocity", "method": {"name": "r²SCAN", "program": "The DFT code and BoltzTraP2 26.3.1", "known_error": "In our tests on 28 metals, its plasma frequencies missed the measured ones by 13% in the median and were mostly too high, most of all in the magnets Fe and FeSn, at 1.7 and 2.6 times the measured."}, "notes": ["BoltzTraP2 interpolated the bands from 390 irreducible k-points. The sums over the Fermi surface are at 300 K, without spin–orbit coupling. The plasma frequency is Drude's, unscreened. All electrons are taken to have one mean free path λ, which isn't calculated. Correlations that make electrons heavier are left out."], "structure": {"cell": {"a": 4.292, "c": 6.822}, "sites": [["Y", "1a", 0, 0, 0], ["Rh", "1b", 0, 0, 0.5], ["Ga", "1c", 0.5, 0.5, 0], ["Ga", "4i", 0, 0.5, 0.3044]], "relaxed_in": "r²SCAN", "starting_structure": "a calculated one from the Open Quantum Materials Database"}, "values": {"plasma_frequency_eV": 5.17, "rms_fermi_velocity_1e5_m_per_s": 8.36, "resistivity_times_mean_free_path_1e-16_ohm_m2": 16.3, "lowest_plasma_frequency_eV": 4.39, "highest_plasma_frequency_eV": 5.52, "resistivity_times_mean_free_path_along_best_axis_1e-16_ohm_m2": 14.4, "resistivity_times_mean_free_path_along_worst_axis_1e-16_ohm_m2": 22.3}, "ground_state": {"method": "r²SCAN", "program": "dft", "energy_above_hull_meV_per_atom": 14, "magnetic_order": "none"}, "notes_on_the_results": {"notes": ["The plasma frequency is 5.52 eV in the ab plane and 4.39 along c, with a root mean square of 5.17. On their own k-mesh, these sums have 0.26 states per eV and atom at the Fermi level.", "The resistivity times λ is 14.4 × 10⁻¹⁶ Ω m² in the ab plane and 22.3 along c, with a harmonic mean of 16.3."]}, "run_times": {"this_property": ["r²SCAN single point with band energies, 2 runs (7 atoms, 384 k-points): 12 s (bands at 72 k-points) and 12 s (bands at 165 k-points) on 4 vCPUs (AMD EPYC).", "r²SCAN single point with band energies, 3 runs (7 atoms, 384 k-points): from 8 s to 8 s (both of those: bands at 320 k-points) on 16 vCPUs (AMD EPYC), summing to 24 s.", "BoltzTraP2, band interpolation and Boltzmann transport, 3 runs (7 atoms, 4 bands): from 11 s (72 irreducible k-points) to 13 s (390 irreducible k-points) on 4 vCPUs (AMD EPYC), summing to 35 s.", "Together these used 10 vCPU-minutes."]}}